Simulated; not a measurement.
{"formula": "Sr3Se2S", "space_group": "Immm", "property": "Seebeck coefficient against doping and temperature", "of": {"carriers": "holes"}, "method": {"name": "Boltzmann equation at a constant relaxation time, on r²SCAN's bands with spin–orbit coupling and without rVV10", "program": "The DFT code and BoltzTraP2 26.3.1", "known_error": "In our only tests with gaps over 1 eV in r²SCAN, on three oxides and TiCoSb, whose gaps reach 2.2 eV, it fell short of all 14 measured coefficients, typically by a third."}, "notes": ["BoltzTraP2 interpolated the bands from 309 k-points that symmetry leaves distinct, and misses further points near the edges by about 1 meV.", "Each mass is that of one parabolic band with as many holes and the same conductivity or Seebeck coefficient.", "The values without an axis are for grains of all orientations side by side.", "While one sign of carrier conducts, the coefficient depends on how the relaxation time changes with energy, and not on its length. The second set of values has scattering in proportion to the density of states, which in doped crystals missed measurements by more, nearly always falling short, and sometimes had the wrong sign.", "Doping only moves the Fermi level in the static crystal's bands, which is crude at 10²¹ per cm³. Phonon drag and polarons are left out, and whether the crystal can be so doped or so heated isn't calculated.", "The remaining notes are on the crystal's structure and ground state.", "The gap in r²SCAN+rVV10 is typically 20 to 30% too narrow, by our tests."], "caution": "Some of these results are doubtful; see the notes after them.", "structure": {"cell": {"a": 4.357, "b": 6.173, "c": 13.086}, "sites": [["Sr", "2a", 0, 0, 0], ["Sr", "4i", 0, 0, 0.3389], ["Se", "4j", 0.5, 0, 0.1677], ["S", "2d", 0.5, 0, 0.5]], "relaxed_in": "r²SCAN+rVV10", "starting_structure": "a calculated one from the Alexandria database"}, "values": {"net_doping_per_cm3": [1e+18, 1e+19, 1e+20, 1e+21], "seebeck_coefficient_microvolt_per_K": {"300 K": [500, 308, 141, 45], "600 K": [611, 414, 226, 92], "900 K": [679, 482, 289, 133]}, "seebeck_coefficient_with_scattering_by_density_of_states_microvolt_per_K": {"300 K": [404, 218, 85, 9], "600 K": [526, 330, 152, 26], "900 K": [591, 394, 204, 51]}, "seebeck_coefficient_by_axis_microvolt_per_K": {"a": {"300 K": [483, 293, 136, 45], "600 K": [604, 407, 223, 93], "900 K": [677, 480, 288, 136]}, "b": {"300 K": [514, 321, 146, 47], "600 K": [619, 422, 232, 98], "900 K": [688, 491, 298, 142]}, "c": {"300 K": [509, 315, 142, 44], "600 K": [611, 414, 225, 84], "900 K": [672, 474, 281, 117]}}, "conductivity_over_relaxation_time_1e18_per_ohm_m_s": {"300 K": [0.035, 0.34, 3.2, 24], "600 K": [0.03, 0.3, 2.9, 23], "900 K": [0.027, 0.27, 2.6, 21]}, "conductivity_over_relaxation_time_by_axis_1e18_per_ohm_m_s": {"a": {"300 K": [0.042, 0.41, 3.5, 25], "600 K": [0.034, 0.33, 3.1, 24], "900 K": [0.029, 0.29, 2.8, 23]}, "b": {"300 K": [0.03, 0.3, 3.0, 24], "600 K": [0.029, 0.29, 2.8, 23], "900 K": [0.026, 0.26, 2.6, 22]}, "c": {"300 K": [0.032, 0.32, 3.1, 23], "600 K": [0.029, 0.29, 2.8, 22], "900 K": [0.025, 0.25, 2.4, 19]}}, "fermi_level_below_the_valence_band_top_eV": {"300 K": [-0.08, -0.01, 0.07, 0.26], "600 K": [-0.22, -0.1, 0.03, 0.24], "900 K": [-0.4, -0.22, -0.03, 0.21]}, "conductivity_mass_in_electron_masses": {"300 K": [0.81, 0.82, 0.87, 1.2], "600 K": [0.93, 0.93, 0.96, 1.2], "900 K": [1.1, 1.1, 1.1, 1.3]}, "seebeck_mass_in_electron_masses": {"300 K": [1.1, 1.1, 1.2, 1.5], "600 K": [1.2, 1.2, 1.3, 1.6], "900 K": [1.4, 1.4, 1.4, 1.7]}, "highest_power_factor_over_relaxation_time_1e10_W_per_m_K2_s": {"300 K": 6.5, "600 K": 20, "900 K": 38}, "doping_at_that_power_factor_per_cm3": {"300 K": 1e+20, "600 K": 1e+21, "900 K": 1e+21}, "seebeck_coefficient_at_that_power_factor_microvolt_per_K": {"300 K": 125, "600 K": 92, "900 K": 133}, "with_a_coefficient_of_at_least_100_microvolt_per_K": {"highest_power_factor_over_relaxation_time_1e10_W_per_m_K2_s": {"600 K": 19}, "doping_at_that_power_factor_per_cm3": {"600 K": 8e+20}, "seebeck_coefficient_at_that_power_factor_microvolt_per_K": {"600 K": 100}}, "gap_of_these_bands_eV": 2.58}, "ground_state": {"method": "r²SCAN+rVV10", "program": "dft", "energy_above_hull_meV_per_atom": 7, "magnetic_order": "none"}, "notes_on_the_results": {"notes": ["The bands have a gap of 2.58 eV, against a gap of 2.67 eV without spin–orbit coupling.", "Within 0.3 eV of their top, the valence bands have maxima at Γ (one valley) and at Γ (one valley, 0.04 eV lower).", "The highest power factor is sought among the dopings of 10¹⁷ to 10²¹ per cm³ that give the coefficient the carriers' own sign, and leave the Fermi level within 0.5 eV of the gap. At 600 and 900 K it is still rising at one of those limits. At 600 K its coefficient is under 100 μV/K in size, so the carriers' own conduction of heat would leave a poor thermoelectric."]}, "run_times": {"this_property": ["r²SCAN single point, 2 runs (6 atoms): 6 s (48 k-points) and 11 s (240 k-points) on 4 vCPUs (AMD EPYC).", "r²SCAN single point with band energies, 3 runs (6 atoms, 48 k-points): from 7 s (bands at 11 k-points) to 13 s (bands at 78 k-points) on 4 vCPUs (AMD EPYC), summing to 29 s.", "r²SCAN+SOC single point with band energies, 3 runs (6 atoms, 48 k-points): from 14 s (bands at 48 k-points) to 40 s (bands at 155 k-points) on 16 vCPUs (Intel Xeon), summing to 83 s.", "BoltzTraP2, band interpolation and Boltzmann transport (6 atoms, 9 bands, 309 irreducible k-points): 7 s on 4 vCPUs (AMD EPYC).", "BoltzTraP2, band interpolation and search for valleys (6 atoms, 9 bands, 309 irreducible k-points): 3 s on 4 vCPUs (AMD EPYC).", "Together these used 26 vCPU-minutes."]}}